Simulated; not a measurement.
{"material": "amorphous Al₂Zr₂O₇ on 4H-SiC", "family": "amorphous insulators on GaN and silicon carbide", "design": {"channel": "4H-SiC", "host": "Al", "guest": "Zr", "share": 0.5, "nitrogen": 0}, "what": "one cell of amorphous Al₂Zr₂O₇", "formula": "Al20Zr20O70", "method": "Quenched from the melt with the learned potential PET-MAD, which also gave the vibrations, and relaxed with its cell in r²SCAN (our DFT code). The gap with vibrations is from one snapshot, so its difference from the gap at rest is noisy. A gap is at Γ. It passes over one filled level for every 20 anions, and up to as many empty ones that are spread over fewer than ten atoms. The optical permittivity is from r²SCAN in VASP.", "check_against_measurements": {"summary": "Barriers for holes were compared with 18 photoemission values from three groups, mostly of simple oxides on GaN. A change of insulator within one group's values was 0.63 eV off, against 1.03 eV for predicting no change, but among the metal oxides alone it was hardly better than predicting no change. Barriers for electrons failed the same check (1.6 eV off, no better than no change), and oxynitrides, the interface's own dipole and the other properties are unchecked.", "properties": {"barrier for holes": {"bar": "missed, with an error in a change of 0.63 eV, where 0.5 was allowed and predicting no change gives 1.03", "least_change_taken_as_resolved": "0.65 eV"}}, "failed": {"barrier for electrons": "an error in a change of 1.63 eV, against a bar of 0.50 and 1.60 for predicting no change"}}, "known_limit": "Against 12 measured cases on GaN and SiC, ten of this method's conduction edges were within about 0.8 eV, as often high as low. MgO's was about 3 eV too low, and that of an oxide of Al and Ti 1.5 eV too high. So a change in the barrier for electrons between insulators was no better than predicting none.", "caveats": ["By our own rule, a cell is partly crystallised if its cations' strongest Bragg peak is over half a perfect crystal's. Glassy ones have 0.15 to 0.4 of it, and some lie between.", "The hybrid's gaps of these glasses can miss those of real films by about 2 eV either way. Silica's is 9.9 eV against a measured 8.9 (Afanas'ev and Stesmans, 2000), and MgO's barriers on GaN are 2.3 eV for holes and 0.1 for electrons, against a measured 1.2 and 2.8 (Supardan and colleagues, 2019)."], "quench_ps": 13.8, "partly_crystallised": false, "density_g_cm3": 4.071, "optical_permittivity_zz": 3.45, "gap_ev": {"r2scan": 4.325, "hse06": 5.421, "dielectric_dependent_pbe0": 6.572, "dielectric_dependent_pbe0_with_vibrations": 6.374}, "cations": {"Al": {"anions_around": 4.45, "median_bond_angstrom": 1.789}, "Zr": {"anions_around": 6.1, "median_bond_angstrom": 2.118}}, "largest_force_left_ev_angstrom": 0.03, "structure_from_learned_potential": {"lattice_angstrom": [[11.248, 0.0, 0.0], [0.0, 11.248, 0.0], [0.0, 0.0, 11.248]], "sites_fractional": [["Zr", 0.8775, 0.3225, 0.672], ["O", 0.2989, 0.0747, 0.1363], ["O", 0.3712, 0.2103, 0.3746], ["Zr", 0.521, 0.5383, 0.9493], ["Al", 0.2969, 0.5516, 0.8209], ["Zr", 0.1594, 0.2503, 0.6782], ["O", 0.7169, 0.5199, 0.2324], ["Al", 0.5233, 0.138, 0.0101], ["Al", 0.7936, 0.9052, 0.1784], ["O", 0.7767, 0.9606, 0.3348], ["Al", 0.7696, 0.6927, 0.9738], ["O", 0.0516, 0.5788, 0.4975], ["O", 0.524, 0.1932, 0.1568], ["Al", 0.7234, 0.3165, 0.8771], ["Al", 0.0767, 0.7977, 0.2443], ["Al", 0.9046, 0.368, 0.0045], ["O", 0.0306, 0.4521, 0.0293], ["O", 0.5879, 0.3275, 0.3741], ["Al", 0.9023, 0.6082, 0.5401], ["O", 0.8132, 0.2634, 0.2436], ["O", 0.3211, 0.1781, 0.7087], ["O", 0.4923, 0.7666, 0.3658], ["O", 0.9652, 0.2248, 0.0369], ["Zr", 0.0552, 0.633, 0.0281], ["O", 0.4327, 0.9875, 0.2913], ["O", 0.809, 0.1647, 0.8721], ["Al", 0.742, 0.5608, 0.7484], ["O", 0.9353, 0.4731, 0.3385], ["O", 0.239, 0.3031, 0.0637], ["O", 0.0614, 0.6433, 0.2033], ["O", 0.4252, 0.8228, 0.0691], ["O", 0.2081, 0.7667, 0.5451], ["O", 0.7932, 0.0478, 0.1022], ["O", 0.4908, 0.5459, 0.4299], ["Zr", 0.6282, 0.9716, 0.6456], ["Zr", 0.1201, 0.4177, 0.4402], ["O", 0.9696, 0.7202, 0.6379], ["O", 0.1574, 0.3374, 0.8273], ["O", 0.2623, 0.8724, 0.8129], ["O", 0.4297, 0.7047, 0.5836], ["Al", 0.929, 0.9827, 0.3702], ["O", 0.7952, 0.6539, 0.4349], ["O", 0.9782, 0.0668, 0.2535], ["O", 0.5864, 0.9946, 0.9919], ["Zr", 0.5932, 0.9232, 0.3592], ["Zr", 0.41, 0.805, 0.7327], ["O", 0.9497, 0.9894, 0.9268], ["O", 0.2744, 0.51, 0.3868], ["Zr", 0.1212, 0.9125, 0.9083], ["O", 0.8086, 0.9211, 0.7472], ["Al", 0.2576, 0.1629, 0.0103], ["O", 0.2526, 0.3347, 0.5399], ["O", 0.8777, 0.378, 0.8484], ["Al", 0.8978, 0.3212, 0.3598], ["O", 0.8104, 0.6829, 0.8229], ["O", 0.989, 0.1643, 0.7319], ["Zr", 0.6498, 0.236, 0.5377], ["O", 0.2442, 0.7788, 0.2954], ["O", 0.2125, 0.5518, 0.9562], ["O", 0.7704, 0.842, 0.0167], ["O", 0.0357, 0.3589, 0.5975], ["O", 0.4287, 0.9455, 0.6004], ["O", 0.5428, 0.1289, 0.6849], ["Al", 0.8932, 0.1528, 0.1618], ["O", 0.8486, 0.5062, 0.6457], ["O", 0.0216, 0.755, 0.8916], ["O", 0.1428, 0.0976, 0.9228], ["O", 0.3912, 0.1573, 0.9282], ["O", 0.6376, 0.6185, 0.6542], ["Al", 0.9825, 0.1421, 0.9011], ["Zr", 0.3899, 0.1099, 0.551], ["Zr", 0.7625, 0.0023, 0.9256], ["Zr", 0.3436, 0.6815, 0.4251], ["O", 0.6135, 0.6883, 0.9976], ["O", 0.6409, 0.8566, 0.195], ["Al", 0.4051, 0.1363, 0.2428], ["Zr", 0.4603, 0.2626, 0.7841], ["O", 0.7537, 0.3504, 0.0382], ["Al", 0.1183, 0.6581, 0.6144], ["O", 0.6655, 0.4825, 0.8632], ["Al", 0.9022, 0.0336, 0.669], ["O", 0.5202, 0.4477, 0.0958], ["O", 0.48, 0.3082, 0.584], ["O", 0.2057, 0.5779, 0.7046], ["Al", 0.919, 0.7955, 0.7684], ["Zr", 0.6087, 0.6659, 0.4953], ["O", 0.6503, 0.8475, 0.5172], ["Al", 0.169, 0.3984, 0.9725], ["O", 0.5751, 0.0787, 0.4697], ["O", 0.5653, 0.8741, 0.7811], ["O", 0.7647, 0.1033, 0.6205], ["O", 0.955, 0.014, 0.5226], ["O", 0.5897, 0.2416, 0.9116], ["O", 0.4102, 0.6575, 0.848], ["O", 0.6947, 0.3187, 0.7059], ["Zr", 0.1149, 0.9234, 0.5497], ["O", 0.0479, 0.2816, 0.3656], ["O", 0.4022, 0.4301, 0.8367], ["O", 0.2092, 0.0688, 0.546], ["Zr", 0.6465, 0.3626, 0.1944], ["Zr", 0.3177, 0.892, 0.1764], ["Al", 0.5796, 0.8395, 0.0503], ["O", 0.05, 0.8756, 0.3816], ["O", 0.8711, 0.6122, 0.0595], ["O", 0.0327, 0.9239, 0.7194], ["Zr", 0.4128, 0.3826, 0.4355], ["O", 0.8167, 0.3011, 0.4944], ["O", 0.1447, 0.8495, 0.0921], ["O", 0.9084, 0.8018, 0.2179], ["Zr", 0.8629, 0.6109, 0.2569]]}, "structure_after_r2scan": {"lattice_angstrom": [[11.42, 0.035, 0.163], [0.035, 11.319, 0.11], [0.163, 0.11, 10.998]], "sites_fractional": [["Zr", 0.878, 0.3183, 0.6704], ["O", 0.3011, 0.077, 0.1496], ["O", 0.378, 0.2061, 0.382], ["Zr", 0.5198, 0.543, 0.9507], ["Al", 0.2944, 0.5519, 0.8216], ["Zr", 0.1556, 0.238, 0.6573], ["O", 0.7188, 0.5214, 0.2397], ["Al", 0.5315, 0.1423, 0.0077], ["Al", 0.7913, 0.9024, 0.1786], ["O", 0.7771, 0.9532, 0.3384], ["Al", 0.7663, 0.6959, 0.9721], ["O", 0.069, 0.5876, 0.4881], ["O", 0.5274, 0.1895, 0.1597], ["Al", 0.7128, 0.3237, 0.8725], ["Al", 0.0821, 0.7904, 0.2426], ["Al", 0.8945, 0.3606, 0.0002], ["O", 0.0147, 0.4447, 0.0345], ["O", 0.5914, 0.3246, 0.375], ["Al", 0.9121, 0.5955, 0.5216], ["O", 0.8241, 0.2763, 0.2392], ["O", 0.315, 0.1907, 0.7133], ["O", 0.4968, 0.7641, 0.3669], ["O", 0.9618, 0.2214, 0.0282], ["Zr", 0.0444, 0.6233, 0.0254], ["O", 0.4307, 0.9821, 0.3001], ["O", 0.7801, 0.1748, 0.8617], ["Al", 0.7485, 0.558, 0.7449], ["O", 0.9208, 0.4873, 0.3761], ["O", 0.2352, 0.2996, 0.0562], ["O", 0.0556, 0.6374, 0.2049], ["O", 0.4322, 0.8423, 0.0622], ["O", 0.2118, 0.7735, 0.5482], ["O", 0.8041, 0.048, 0.1102], ["O", 0.496, 0.5434, 0.438], ["Zr", 0.6247, 0.9697, 0.6567], ["Zr", 0.1272, 0.4272, 0.4288], ["O", 0.9709, 0.7108, 0.6337], ["O", 0.1122, 0.2959, 0.8392], ["O", 0.2552, 0.8655, 0.8118], ["O", 0.4299, 0.702, 0.5888], ["Al", 0.9283, 0.9738, 0.3678], ["O", 0.7963, 0.6669, 0.436], ["O", 0.9807, 0.0755, 0.264], ["O", 0.6027, 0.0061, 0.9828], ["Zr", 0.5927, 0.9233, 0.3629], ["Zr", 0.4053, 0.8032, 0.7357], ["O", 0.9633, 0.011, 0.9165], ["O", 0.2865, 0.51, 0.3788], ["Zr", 0.1181, 0.9082, 0.9106], ["O", 0.812, 0.9175, 0.7542], ["Al", 0.2682, 0.1588, 0.016], ["O", 0.2512, 0.3364, 0.5311], ["O", 0.8675, 0.3847, 0.8435], ["Al", 0.9024, 0.3302, 0.36], ["O", 0.8124, 0.6785, 0.8201], ["O", 0.9853, 0.1572, 0.7223], ["Zr", 0.6519, 0.2325, 0.5398], ["O", 0.2494, 0.7691, 0.2929], ["O", 0.1921, 0.5353, 0.9455], ["O", 0.7701, 0.8443, 0.014], ["O", 0.0355, 0.3554, 0.5866], ["O", 0.4242, 0.9472, 0.6068], ["O", 0.5389, 0.1282, 0.6909], ["Al", 0.899, 0.1555, 0.1661], ["O", 0.851, 0.5017, 0.6357], ["O", 0.0143, 0.7542, 0.8962], ["O", 0.1634, 0.0836, 0.9332], ["O", 0.3988, 0.1502, 0.9301], ["O", 0.6385, 0.6155, 0.6588], ["Al", 0.0278, 0.1574, 0.8944], ["Zr", 0.3933, 0.1117, 0.5577], ["Zr", 0.7841, 0.0172, 0.9291], ["Zr", 0.3506, 0.6784, 0.4269], ["O", 0.612, 0.6925, 0.9959], ["O", 0.6381, 0.8648, 0.192], ["Al", 0.4106, 0.131, 0.2494], ["Zr", 0.4564, 0.2689, 0.7844], ["O", 0.7463, 0.3486, 0.0365], ["Al", 0.1207, 0.6613, 0.6136], ["O", 0.6626, 0.486, 0.8627], ["Al", 0.8987, 0.0299, 0.6685], ["O", 0.5207, 0.4562, 0.1054], ["O", 0.4786, 0.307, 0.586], ["O", 0.2093, 0.5757, 0.6994], ["Al", 0.9196, 0.7895, 0.7637], ["Zr", 0.6119, 0.6653, 0.4982], ["O", 0.6418, 0.8471, 0.5257], ["Al", 0.1479, 0.3837, 0.9692], ["O", 0.5742, 0.0776, 0.4722], ["O", 0.5572, 0.8649, 0.7886], ["O", 0.7603, 0.0952, 0.6217], ["O", 0.9539, 0.0054, 0.5212], ["O", 0.5756, 0.2651, 0.9162], ["O", 0.3998, 0.6571, 0.8606], ["O", 0.693, 0.3234, 0.6979], ["Zr", 0.1161, 0.9256, 0.5472], ["O", 0.0532, 0.3073, 0.3374], ["O", 0.3969, 0.4328, 0.8365], ["O", 0.2036, 0.0787, 0.5559], ["Zr", 0.6481, 0.3678, 0.1959], ["Zr", 0.3208, 0.8933, 0.1783], ["Al", 0.5863, 0.8508, 0.0388], ["O", 0.0551, 0.8734, 0.3769], ["O", 0.8647, 0.6153, 0.0614], ["O", 0.0332, 0.9145, 0.7163], ["Zr", 0.4179, 0.3828, 0.434], ["O", 0.8211, 0.2881, 0.4932], ["O", 0.1479, 0.849, 0.0945], ["O", 0.9088, 0.8023, 0.2173], ["Zr", 0.8582, 0.6171, 0.2605]]}, "run_times": ["r²SCAN and HSE06 on the channel's crystal in our DFT code (8 atoms): 8 s on 16 vCPUs (Intel Xeon).", "melt, quench and vibrations of the glass with PET-MAD, 6 runs (110 atoms): 1,083 to 4,447 s each on 4 vCPUs (AMD EPYC, Intel Xeon).", "r²SCAN relaxation of the glass in our DFT code, 6 runs (110 atoms): 102 to 348 s each on 16 vCPUs (AMD EPYC, Intel Xeon).", "levels of the glass in our DFT code, once with HSE06 and twice with dielectric-dependent PBE0, 6 runs (110 atoms): 188 to 1,112 s each on 16 vCPUs (AMD EPYC, Intel Xeon).", "melt and quench of the insulator on the channel with PET-MAD, 10 runs (279 atoms): 1,060 to 5,962 s each on 16 vCPUs (AMD EPYC, Intel Xeon).", "r²SCAN relaxation of the stack in our DFT code, 10 runs (375 atoms): 129 to 354 s each on 16 vCPUs (AMD EPYC, Intel Xeon)."]}